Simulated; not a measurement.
{"formula": "PaOsSn", "space_group": "P-62m", "property": "Mössbauer parameters", "of": {"nucleus": "189Os"}, "method": {"name": "r²SCAN", "program": "dft", "known_error": "These runs use's own PAW data, which differ from the ground state's."}, "notes": ["The parameters are for atoms at rest. Velocities are for the γ ray of 36.2 keV. The coupling is eQVzz, for the ground level's tabulated quadrupole moment Q of +860 mb (Stone, IAEA, INDC(NDS)-0833, 2021). A site's number counts its element's sites in the structure's order.", "The isomer shift is against a source of ¹⁸⁹Ir, from the density at the nucleus by a straight line that is fitted to the measured shifts of 5 sites. So few sites, none of them in an alloy, make the known error itself unsure, and three of them are complex ions, which we calculated in salts of our own choice. We haven't compared this nucleus's calculated couplings with measured ones.", "Spin–orbit coupling is left out, which can move the gradients at and beside Pa, Os and Sn. In our tests it moved some heavy elements' by next to nothing, and Bi's in Bi₂Se₃ by over half.", "The remaining notes are on the crystal's structure and ground state.", "Few compounds of Pa have been made, so a missing competing phase is likelier than usual.", "DFT can miss strong correlation in the 5f bands of protactinium, so the real states at the Fermi level may be quite different."], "structure": {"cell": {"a": 7.398, "c": 4.014}, "sites": [["Pa", "3f", 0.411, 0, 0], ["Os", "1a", 0, 0, 0], ["Os", "2d", "1/3", "2/3", 0.5], ["Sn", "3g", 0.7469, 0, 0.5]], "relaxed_in": "r²SCAN", "starting_structure": "a calculated one from the Alexandria database"}, "values": {"sites": {"Os1": {"isomer_shift_mm_per_s": -0.11, "quadrupole_coupling_mm_per_s": 6.31, "Vzz_1e21_V_per_m2": 8.85, "asymmetry": 0, "Vzz_axis": "along c"}, "Os2": {"isomer_shift_mm_per_s": -1.21, "quadrupole_coupling_mm_per_s": 31.65, "Vzz_1e21_V_per_m2": 44.4, "asymmetry": 0, "Vzz_axis": "along c"}}, "mean_isomer_shift_mm_per_s": -0.84}, "ground_state": {"method": "r²SCAN", "program": "dft", "energy_above_hull_meV_per_atom": 0, "magnetic_order": "none"}, "notes_on_the_results": {"notes": ["By Löwdin's projections in the DFT code, Os1's d orbitals hold 7.16 electrons, and dxy + dx²−y² − (dxz + dyz)/2 − dz² is +0.02, with z along the axis of Vzz; Os2's d orbitals hold 7.00 electrons, and dxy + dx²−y² − (dxz + dyz)/2 − dz² is +0.03, with z along the axis of Vzz. These counts move charge from anions to cations, so they compare only between sites with like neighbours, and to about 0.03 electron. A positive imbalance makes Vzz more positive, but uneven p orbitals, which aren't counted, often outweigh it.", "The remaining notes are on the crystal's structure and ground state.", "Spin–orbit coupling takes the ground state's density of states at the Fermi level from 0.37 to 0.45 per eV per atom."]}, "run_times": {"this_property": ["r²SCAN single point with electric field gradients (9 atoms, 2,420 k-points): 1.9 min on 4 vCPUs (Intel Xeon).", "r²SCAN single point with electric field gradients on a coarser k-mesh as a check (9 atoms, 1,296 k-points): 94 s on 4 vCPUs (Intel Xeon).", "r²SCAN single point (9 atoms, 588 k-points): 62 s on 4 vCPUs (Intel Xeon).", "Together these used 18 vCPU-minutes."]}}